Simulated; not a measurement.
{"formula": "HoY2Ag3S6", "space_group": "C2/m", "property": "relaxed structure and formation energy", "method": {"name": "r²SCAN+rVV10", "program": "our DFT code"}, "notes": ["A learned potential took the relaxation's first steps, and DFT finished it. No distortion of lower symmetry was looked for, except any that an order of spins or orbitals brings, so the crystal may be unstable against one.", "The hull is built from a list of measured and predicted phases of these elements, in the same method. Most of those were relaxed by a learned potential and then loosely by DFT, which in a few left the potential's cell as it was.", "A label such as Ag1 counts that element's sites, in the structure's order.", "Our list of phases has no other structure of this formula, so none was compared.", "Ho is calculated as trivalent, with its 4f electrons held in the core, so their moment and levels are left out. Its PAW file is pslibrary's, regenerated with an added f projector that was set by agreement with VASP.", "Holding 4f in the core leaves false steps in formation energy from one lanthanide to the next. The energy above the hull mostly cancels these steps. A frozen 4f shell overstates the lanthanides' contraction. In our r²SCAN tests against measured cells, insulators' volumes were typically 2% too large with Pr or Nd and 1 to 2% too small with Dy to Tm, against 0.5% too large with Y, La or Lu.", "r²SCAN+rVV10 puts Cu's and Ag's filled d levels too high, so such a compound's gap is typically 0.6 to 1.1 eV too narrow, and can close."], "caution": "Some of these results are doubtful; see the notes after them.", "structure": {"cell": {"a": 16.781, "b": 3.985, "c": 7.649, "beta": 99.74}, "sites": [["Ag", "2a", 0, 0, 0], ["Ag", "4i", 0.3332, 0, 0.667], ["Ho", "2c", 0, 0, 0.5], ["Y", "4i", 0.3335, 0, 0.1673], ["S", "4i", 0.1682, 0, 1.0791], ["S", "4i", 0.1643, 0, 0.5864], ["S", "4i", 0.5015, 0, 0.7439]], "relaxed_in": "r²SCAN+rVV10", "before_relaxation": {"source": "a calculated one from the Alexandria database", "space_group": "C2/m", "cell": {"a": 15.326, "b": 4.078, "c": 11.941, "beta": 118.86}, "sites": [["Ag", "2a", 0, 0, 0], ["Ag", "4i", 0.3327, 0, 0.6653], ["Ho", "2c", 0, 0, 0.5], ["Y", "4i", 0.3337, 0, 0.1672], ["S", "4i", 0.141, 0, 0.9691], ["S", "4i", 0.1917, 0, 0.6963], ["S", "4i", 0.4738, 0, 0.6342]]}}, "values": {"formation_energy_eV_per_atom": -1.544, "energy_above_hull_meV_per_atom": 29, "band_gap_eV": 2.31, "gap_is_direct": false, "least_direct_gap_eV": 2.41, "density_g_per_cm3": 5.66, "volume_Å3_per_atom": 21.0, "magnetic_order_without_4f_moments": "none", "dimensions_of_bonding": 3, "is_polar": false, "nearest_neighbours_Å": {"Ho–S": 2.72, "Y–S": 2.74, "Ag–S": 2.78}, "neighbours": {"Ag1 and Ag2": "6 S at 2.78 to 2.80 Å [AgS₆ octahedron]", "Ho": "6 S (2 at 2.72 and 4 at 2.73 Å) [HoS₆ octahedron, angles 86 to 94°]", "Y": "6 S at 2.74 Å [YS₆ octahedron, angles 86 to 94°]", "S1": "3 Y at 2.74 Å and 3 Ag (1 at 2.78 and 2 at 2.79 Å)", "S2": "1 Ho at 2.72 Å, 2 Y at 2.74 Å and 3 Ag (2 at 2.78 and 1 at 2.80 Å)", "S3": "2 Ho at 2.73 Å, 1 Y at 2.74 Å and 3 Ag (1 at 2.79 and 2 at 2.80 Å)"}, "shortest_distances_of_other_pairs_Å": {"Ag–Y": 3.82, "Ag–Ho": 3.82, "Ho–Y": 3.98, "Ag–Ag": 3.98, "Ho–Ho": 3.98, "Y–Y": 3.98}, "lowest_mixture_of_other_formulas": [{"formula": "YAgS2", "space_group": "P-42_1m", "share_of_atoms": 0.667, "formation_energy_eV_per_atom": -1.57, "structure_is_by_analogy": true}, {"formula": "HoAgS2", "space_group": "P-42_1m", "share_of_atoms": 0.333, "formation_energy_eV_per_atom": -1.576, "structure_is_by_analogy": true}], "energy_above_that_mixture_meV_per_atom": 29}, "notes_on_the_results": {"notes": ["The crystal's relaxation moved far from the starting structure.", "Through its 6 S, Ag1 shares edges with 6 Ag, 2 Ho and 4 Y, and corners with 4 Ho and 2 Y. Through its 6 S, Ag2 shares edges with 6 Ag, 2 Ho and 4 Y, and corners with 1 Ho and 5 Y. Through its 6 S, Ho shares edges with 6 Ag, 2 Ho and 4 Y, and corners with 6 Ag. Through its 6 S, Y shares edges with 6 Ag, 2 Ho and 4 Y, and corners with 6 Ag.", "The formation energy is relative to fcc Ag, hcp Ho (taken without spin, though weak 5d moments would lower that metal by about 20 meV per atom in r²SCAN with 4f frozen), hcp Y (ferromagnetic in r²SCAN+rVV10, unlike the real metal; the moments lower that metal by about 40 meV per Y atom) and orthorhombic S₈.", "No moments survive from a start with parallel spins.", "The band gap is indirect, from a point near k = (0.5, 0, −0.53) to the zone-boundary point k = (1, 0, 0). The least direct gap lies at a point near k = (0.56, 0, 0.37). Here k is in the reciprocal axes of the conventional cell."], "on_the_method": {"known_error": "On compounds with a large volume per atom in our tests, it missed measured formation enthalpies by 0.06 eV per atom and volumes by 1.7% on average. Its competing phases and elements may have used any of our builds. Put on one zero, their energies agreed within 0.13 meV per atom in nine of ten, but about one magnetic run in fifty ended in another state."}}, "run_times": {"relaxation_and_ground_state": ["The learned potential PET-OMat, first guess at the structure, which DFT may not use (12 atoms): 8 s on 4 vCPUs (Intel Xeon).", "Our DFT code, r²SCAN+rVV10 single point (12 atoms, 36 k-points, spin-polarised): 15 s on 4 vCPUs (AMD EPYC).", "Our DFT code, r²SCAN+rVV10 single point (12 atoms, 160 k-points): 8 s on 16 vCPUs (AMD EPYC).", "Our DFT code, r²SCAN+rVV10 relaxation, 2 runs (12 atoms, 36 k-points): 3 s (2 steps) and 23 s (16 steps) on 16 vCPUs.", "Our DFT code, r²SCAN+rVV10 single point with band energies, 2 runs (12 atoms, 36 k-points): 4 s (bands at 39 k-points) and 7 s (bands at 88 k-points) on 16 vCPUs (AMD EPYC).", "Our DFT code, r²SCAN+rVV10 single point with band energies (12 atoms, 36 k-points, bands at 15 k-points): 11 s on 4 vCPUs (AMD EPYC).", "Together these used 14 vCPU-minutes."]}}